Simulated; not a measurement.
{"formula": "LaNiP", "space_group": "P6_3/mmc", "property": "surface energy and work function", "of": {"face": "(1 0 -1 0)", "termination": "Ni (out of NiP), with P (out of NiP) at 1.16 Å and 2 La at 2.32 Å beneath it as cut"}, "method": {"name": "r²SCAN on a slab", "program": "dft", "known_error": "In our r²SCAN tests, work functions were 0.2 eV too low on average and up to 0.7 (37 faces of 16 crystals), and five elements' mean surface energies within 21% of measurement; compounds' are untested."}, "notes": ["The slab has no spin, so any moment that Ni would take up at the face is left out.", "The surface stress is rough: in our test on one face of a metal, it went from 0.8 to 1.9 N/m with the mesh and the thickness.", "The cut isn't flat, but goes round some atoms.", "The cut breaks 24.2 La–Ni (3.09 to 3.12 Å), 12.1 La–La (4.01 Å), 12.1 La–P (3.10 to 3.11 Å) and 6.0 Ni–P (2.32 Å) bonds per nm², for the two new faces together.", "The slab is bare and stoichiometric. A learned potential (PET-OMat) chose its cut and starting positions, from which r²SCAN relaxed it. A reconstruction may have been missed, and no other thickness was tried."], "caution": "Some of these results are doubtful; see the notes after them.", "structure": {"cell": {"a": 4.014, "c": 16.477}, "sites": [["La", "2a", 0, 0, 0], ["La", "2b", 0, 0, 0.25], ["Ni", "4f", "1/3", "2/3", 0.1236], ["P", "4f", "1/3", "2/3", 0.6255]], "relaxed_in": "r²SCAN", "starting_structure": "a calculated one from the Materials Project", "slab": {"atoms": 36, "thickness_A": 10.4, "surface_cell": {"a": 4.01, "b": 16.48, "gamma": 90.0}}}, "values": {"surface_energy_J_per_m2": 1.37, "work_function_eV": 3.4, "tensile_surface_stress_averaged_over_directions_N_per_m": 0.0, "outer_atoms_move_out_from_slab_middle_A": {"Ni": -0.36}}, "ground_state": {"method": "r²SCAN", "program": "dft", "energy_above_hull_meV_per_atom": 11, "magnetic_order": "none"}, "notes_on_the_results": {"notes": ["Those differ slightly, which adds to the error of any difference between the runs, and can by itself fail a check.", "Another cut of this face gives 1.54 J/m².", "The remaining notes are on the crystal's structure and ground state.", "The crystal lies 11 meV per atom above another structure of this formula, in space group P6_3/mmc too but with its atoms arranged differently."]}, "run_times": {"this_property": ["The learned potential PET-OMat, first guess at the structure, which DFT may not use (12 atoms): 9 s on 4 vCPUs (Intel Xeon).", "The learned potential PET-OMat, screening and relaxations of candidate slabs, 3 runs (at most 112 atoms): from 23 s (1 face) to 2.9 min (14 faces) on 16 vCPUs (AMD EPYC), summing to 3.8 min.", "r²SCAN relaxation in a fixed cell, 4 runs (cell with vacuum): from 58 s (36 atoms, 27 k-points, 7 steps) to 1.8 min (48 atoms, 18 k-points, 6 steps) on 16 vCPUs (Intel Xeon), summing to 5.1 min.", "r²SCAN single point, 6 runs: from 45 s (12 atoms, 1,064 k-points) to 4.1 min (12 atoms, 1,050 k-points) on 16 vCPUs (Intel Xeon), summing to 10 min.", "r²SCAN single point (24 atoms, 112 k-points, cell with vacuum): 2.5 min on 16 vCPUs (Intel Xeon).", "Together these used 5.8 vCPU-hours.", "These runs were for 4 cuts of its faces together."]}}